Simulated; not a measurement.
{"formula": "Ba3CaRh2O9", "space_group": "P-3m1", "property": "relaxed structure and formation energy", "method": {"name": "r²SCAN", "program": "dft", "known_error": "On oxides and halides in our tests, it missed measured formation enthalpies by 0.07 eV per atom and volumes by 1% on average. Its competing phases and elements may have used any of our builds. Put on one zero, their energies agreed within 0.13 meV per atom in nine of ten, but about one magnetic run in fifty ended in another state."}, "notes": ["A learned potential took the relaxation's first steps, and DFT finished it. No distortion of lower symmetry was looked for, except any that an order of spins or orbitals brings, so the crystal may be unstable against one.", "The hull is built from a list of measured and predicted phases of these elements, in the same method. Most of those were relaxed by a learned potential and then loosely by DFT, which in a few left the potential's cell as it was.", "In our tests the cohesive energies of 22 transition metals missed by 0.4 eV per atom on average, and a compound carries its elements' errors in proportion.", "The states at the Fermi level are averaged over about 0.1 eV.", "A label such as Ba1 counts that element's sites, in the structure's order.", "The formation energy is relative to bcc Ba, fcc Ca, fcc Rh and O₂ molecules.", "Without a U, r²SCAN can turn an insulating oxide or halide with moments into a metal.", "The calculation leaves out spin–orbit coupling, which is strong on Rh, and can change or remove the moments, and with them the order and any gap.", "r²SCAN can give a metal moments that are too large, or that the real one lacks, and can choose the wrong order."], "caution": "Some of these results are doubtful; see the notes after them.", "values": {"formation_energy_eV_per_atom": -2.133, "energy_above_hull_meV_per_atom": 9, "cohesive_energy_eV_per_atom": 5.11, "band_gap_eV": 0.0, "states_at_fermi_level_per_eV_per_atom": 0.23, "unenhanced_sommerfeld_coefficient_mJ_per_K2_per_mol_of_atoms": 0.53, "density_g_per_cm3": 6.38, "volume_Å3_per_atom": 13.91, "magnetic_order": "ferromagnetic", "kind_of_order_is_decided_in_this_method": false, "net_moment_μB_per_formula_unit": 4.0, "dimensions_of_bonding": 3, "is_polar": false, "nearest_neighbours_Å": {"Rh–O": 1.9, "Ca–O": 2.24, "Ba–O": 2.88}, "neighbours": {"Ba1": "12 O (6 at 2.88 and 6 at 2.90 Å) [BaO₁₂ cuboctahedron]", "Ba2": "12 O (3 at 2.90, 6 at 2.91 and 3 at 2.98 Å) [BaO₁₂ cuboctahedron]", "Ca": "6 O at 2.24 Å [CaO₆ octahedron]", "Rh": "6 O (3 at 1.90 and 3 at 2.03 Å) [RhO₆ octahedron]", "O1": "2 Rh at 2.03 Å (180° apart) and 4 Ba at 2.90 Å", "O2": "1 Rh at 1.90 Å, 1 Ca at 2.24 Å and 4 Ba (1 at 2.88, 2 at 2.91 and 1 at 2.98 Å)"}, "shortest_distances_of_other_pairs_Å": {"Ba–Rh": 3.51, "Ba–Ca": 3.56}, "lowest_mixture_of_other_formulas": [{"formula": "Ba2CaRhO6", "space_group": "Fm-3m", "share_of_atoms": 0.667, "formation_energy_eV_per_atom": -2.263, "structure_is_from": "OQMD"}, {"formula": "BaRhO3", "space_group": "Pnma", "share_of_atoms": 0.333, "formation_energy_eV_per_atom": -1.864, "structure_is_from": "our own calculations"}], "energy_above_that_mixture_meV_per_atom": -3}, "structure": {"cell": {"a": 5.802, "c": 7.157}, "sites": [["Ba", "1a", 0, 0, 0], ["Ba", "2d", "1/3", "2/3", 0.3309], ["Ca", "1b", 0, 0, 0.5], ["Rh", "2d", "1/3", "2/3", 0.8403], ["O", "3e", 0.5, 0, 0], ["O", "6i", 0.179, 0.821, 0.686]], "relaxed_in": "r²SCAN", "before_relaxation": {"source": "a calculated one from the Alexandria database", "space_group": "P-3m1", "cell": {"a": 5.885, "c": 7.26}, "sites": [["Ba", "1a", 0, 0, 0], ["Ba", "2d", "1/3", "2/3", 0.3296], ["Ca", "1b", 0, 0, 0.5], ["Rh", "2d", "1/3", "2/3", 0.8391], ["O", "3e", 0.5, 0, 0], ["O", "6i", 0.1782, 0.8218, 0.6849]]}}, "notes_on_the_results": {"notes": ["Through its 12 O, Ba1 shares faces with 6 Ba, 2 Ca and 6 Rh, and corners with 12 Ba. Through its 12 O, Ba2 shares faces with 6 Ba, 3 Ca and 5 Rh, and corners with 12 Ba. Through its 6 O, Ca shares faces with 8 Ba, and corners with 6 Rh. Through its 6 O, Rh shares faces with 8 Ba, and corners with 3 Ca and 3 Rh (Rh–O–Rh 180°).", "The crystal lies 9 meV per atom above another structure of this formula, one built by analogy with a form of Ba₃CaIr₂O₉, in space group C2/c. That structure has a formation energy of −2.142 eV per atom and 14.6 Å³ per atom, and is listed with 30 atoms in its primitive cell. On its own mesh of k-points, that structure's gap is zero in r²SCAN (a full calculation may find another magnetic order, and a gap that differs by about 1 eV).", "The relaxed crystal is itself among the listed phases, one from Alexandria.", "The magnetic order is undecided, since the lowest states are too close to rank with confidence.", "The Rh ions lie on a symmetry axis and, by a rough count from the net moment, may have their d level partly filled, and no run started from a Jahn–Teller distortion that alternates from ion to ion. So r²SCAN could have missed a gap that needs such a distortion, or an order of the orbitals or charges."]}, "run_times": {"relaxation_and_ground_state": ["The learned potential PET-MAD, first guess at the structure, which DFT may not use (15 atoms): 11 s on 4 vCPUs (Intel Xeon).", "r²SCAN single point, 4 runs (15 atoms): from 10 s (144 k-points, light settings) to 30 s (144 k-points, spin-polarised, light settings) on 4 vCPUs (AMD EPYC), summing to 70 s.", "r²SCAN single point, 12 runs (spin-polarised): from 8 s (30 atoms, 72 k-points, light settings) to 88 s (60 atoms, 144 k-points) on 16 vCPUs, summing to 4.6 min.", "r²SCAN relaxation, 2 runs (spin-polarised): 16 s (15 atoms, 243 k-points, 4 steps) and 59 s (60 atoms, 54 k-points, 5 steps) on 16 vCPUs.", "r²SCAN single point with band energies, 2 runs (15 atoms, 576 k-points, spin-polarised): 14 s (bands at 7 k-points) and 32 s (bands at 117 k-points) on 16 vCPUs (AMD EPYC).", "Together these used 1.9 vCPU-hours."]}}